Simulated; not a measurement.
{"formula": "Cs2In2As2O7", "space_group": "Imm2", "property": "spin–orbit splittings at the band edges", "method": {"name": "r²SCAN with spin–orbit coupling", "program": "dft", "known_error": "In our tests on 11 semiconductors with no atom heavier than tellurium, r²SCAN's split-off energies were typically 5% under the measured ones (in Carrier and Wei, arXiv:cond-mat/0403409), while its gaps are usually too narrow, and its spin splittings have had only one test against measurement (Sakano et al., arXiv:1205.3005)."}, "notes": ["The bands, and so the gap, were made self-consistent with spin–orbit coupling, with no atom moved.", "Coordinates of k are in the reciprocal axes of the conventional cell.", "The remaining notes are on the crystal's structure and ground state.", "The gap in r²SCAN is typically 20 to 30% too narrow, by our tests."], "values": {"r²SCAN_gap_without_the_coupling_eV": 3.17, "r²SCAN_gap_with_the_coupling_eV": 3.17, "valence_top_at": "near k = (0.42, 0, 0)", "conduction_bottom_at": "Γ", "valence_spin_splitting_meV": 1, "conduction_spin_splitting_meV": 0, "conduction_spin_splitting_coefficient_α_eV_Å": "under 0.05"}, "structure": {"cell": {"a": 5.786, "b": 10.687, "c": 9.593}, "sites": [["Cs", "2a", 0, 0, 0], ["Cs", "2b", 0, 0.5, 0.1649], ["In", "4d", 0, 0.1688, 0.3975], ["As", "4d", 0, 0.273, 0.7309], ["O", "2a", 0, 0, 0.3054], ["O", "4d", 0, 0.1486, 0.6101], ["O", "8e", 0.23, 0.2178, 0.8366]], "relaxed_in": "r²SCAN", "starting_structure": "a calculated one, made by putting other elements into a structure from the Materials Project or the Crystallography Open Database and relaxing it with the learned potential PET-OMat"}, "ground_state": {"method": "r²SCAN", "program": "dft", "energy_above_hull_meV_per_atom": 70, "magnetic_order": "none"}, "notes_on_the_results": {"notes": ["Without the coupling, neither edge is a threefold level that lies clear of the other bands, so no split-off energy is given.", "Spins at the valence edge: the band's two branches lie within 1 meV of each other. The edge is a valley away from the k-points at which time reversal makes them meet, so it has no linear coefficient.", "Spins at the conduction edge: the band's two branches lie within 1 meV of each other. Near Γ they have no splitting that is linear in k, or one with a coefficient under 0.05 eV Å. The fit gives about 0.009, which is too small to be resolved here."]}, "run_times": {"this_property": ["r²SCAN+SOC single point with band energies (13 atoms, 32 k-points, with a search for the band edges over many further k-points): 28 s on 16 vCPUs (AMD EPYC)."]}}